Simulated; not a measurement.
{"formula": "CsVF6", "space_group": "R-3m", "property": "electric field gradients and quadrupole couplings", "method": {"name": "r²SCAN", "program": "dft", "known_error": "In our tests on 74 crystals, 83 quadrupole couplings of various elements lay typically 10% from the measured ones, and within 25% four times in five, though small ones can be far off."}, "notes": ["The gradients are for atoms at rest. Vzz is the tensor's principal value of largest size. A coupling is the size of eQVzz/h, for the isotope's tabulated quadrupole moment Q (Stone, IAEA, INDC(NDS)-0833, 2021).", "The remaining notes are on the crystal's structure and ground state.", "The gap of a halide in r²SCAN is typically 25 to 35% too narrow, by our tests."], "caution": "The crystal's structure or ground state is in some doubt; see the notes after the results.", "structure": {"cell": {"a": 5.644, "c": 15.357}, "sites": [["Cs", "3a", 0, 0, 0], ["V", "3b", 0, 0, 0.5], ["F", "18h", 0.1488, 0.8512, 0.433]], "relaxed_in": "r²SCAN", "starting_structure": "a calculated one from the Alexandria database"}, "values": {"sites": {"Cs": {"Vzz_1e21_V_per_m2": 5.14, "asymmetry": 0.0, "isotope": "133Cs", "quadrupole_coupling_size_MHz": 0.426, "highest_NQR_line_MHz": 0.091}, "V": {"Vzz_1e21_V_per_m2": -0.056, "asymmetry": 0.0, "Vzz_axis": "along c", "isotope": "51V", "quadrupole_coupling_size_MHz": 0.07, "highest_NQR_line_MHz": 0.015}, "F": {"Vzz_1e21_V_per_m2": 6.13, "asymmetry": 0.11}}}, "ground_state": {"method": "r²SCAN", "program": "dft", "energy_above_hull_meV_per_atom": 11, "magnetic_order": "none"}, "notes_on_the_results": {"notes": ["By Löwdin's projections, V's d orbitals hold 2.91 electrons, and dxy + dx²−y² − (dxz + dyz)/2 − dz² is 0.00, with z along the axis of Vzz. These counts move charge from anions to cations, so they compare only between sites with like neighbours, and to about 0.03 electron. A positive imbalance makes Vzz more positive, but uneven p orbitals, which aren't counted, often outweigh it.", "The remaining notes are on the crystal's structure and ground state.", "The crystal lies 11 meV per atom above another structure of this formula, one built by analogy with a form of CsNbF₆, in space group R-3."]}, "run_times": {"this_property": ["r²SCAN single point with electric field gradients (8 atoms, 320 k-points): 11 s on 4 vCPUs (Intel Xeon).", "r²SCAN single point (8 atoms, 320 k-points): 12 s on 4 vCPUs (Intel Xeon).", "Together these used 92 vCPU-seconds."]}}